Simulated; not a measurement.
{"series": "Binding of C₄H₅NO₄²⁻, to give M(III) with 1 × iminodiacetate, at a net charge of +1", "what_changes": "the element M", "about": "These values are gathered from the members' own records, and the series may have further members that aren't given here. A pair of members is compared in the methods that have both. The methods disagree on it if two put it in opposite orders, each by more than any stated margin, and it's otherwise too close to tell if one is within that margin. Signs are counted likewise. A percentage is null where the mean size is within the margin. Agreement between methods doesn't show that they're right.", "quantities": [{"quantity": "log₁₀ K of binding, with 12 outer waters", "methods_and_checks": ["Single points in def2-TZVPD and SMD water, with any CCSD(T) in a local approximation (DLPNO) and near its basis limit, on B3LYP-D4's structures and vibrations of the lowest forms that a learned potential proposed, at 25 °C. Any CCSD(T) has ωB97M-V's outer waters. All methods share their arrangements, which scatter by about 6 kJ/mol a solute, so small differences between members may be chance. Against 553 binding constants that were measured, or follow from measured constants, ωB97M-V's values with 12 outer waters were 2.5 powers of ten off on average (50% of their mean size), with a mean error of +1.8. The other methods' average misses were: PBE0-D3(BJ) 3.3, r²SCAN-D4 2.9, CCSD(T) 2.5 (on 131). Between like-charged cases that differ only in the ion or the ligand, the 2741 changes were off by 67% of their measured mean size, and 92% of the 1754 of a power of ten or more had the right sign. Within one oxidation state, the 2708 changes were off by 67% of their measured mean size, and 92% of the 1736 of a power of ten or more had the right sign. The check of ωB97M-V, whose marks were 2 powers of ten, 50% and 85%, was missed."], "members": [{"member": "Al", "note": "[Al(H₂O)₆]³⁺ + C₄H₅NO₄²⁻ ⇌ [Al(C₄H₅NO₄)(H₂O)₃]⁺ + 3 H₂O. Its record lists a doubt.", "ωB97M-V": 13.7, "PBE0-D3(BJ)": 15.0, "r²SCAN-D4": 13.2, "CCSD(T)": 15.5}, {"member": "Fe", "note": "[Fe(H₂O)₆]³⁺ + C₄H₅NO₄²⁻ ⇌ [Fe(C₄H₅NO₄)(H₂O)₃]⁺ + 3 H₂O. Its record lists a doubt.", "ωB97M-V": 18.5, "PBE0-D3(BJ)": 20.7, "r²SCAN-D4": 20.1}, {"member": "Ga", "note": "[Ga(H₂O)₆]³⁺ + C₄H₅NO₄²⁻ ⇌ [Ga(C₄H₅NO₄)(H₂O)₃]⁺ + 3 H₂O. Its record lists a doubt.", "ωB97M-V": 17.9, "PBE0-D3(BJ)": 20.1, "r²SCAN-D4": 18.3, "CCSD(T)": 21.9}, {"member": "Ru", "note": "[Ru(H₂O)₆]³⁺ + C₄H₅NO₄²⁻ ⇌ [Ru(C₄H₅NO₄)(H₂O)₃]⁺ + 3 H₂O. Its record lists a doubt.", "ωB97M-V": 23.8, "PBE0-D3(BJ)": 25.7, "r²SCAN-D4": 25.6}, {"member": "In", "note": "[In(H₂O)₆]³⁺ + C₄H₅NO₄²⁻ ⇌ [In(C₄H₅NO₄)(H₂O)₄]⁺ + 2 H₂O. Its record lists a doubt.", "ωB97M-V": 17.2, "PBE0-D3(BJ)": 17.1, "r²SCAN-D4": 17.8, "CCSD(T)": 19.5}, {"member": "Ce", "note": "[Ce(H₂O)₈]³⁺ + C₄H₅NO₄²⁻ ⇌ [Ce(C₄H₅NO₄)(H₂O)₆]⁺ + 2 H₂O. Its record lists a doubt.", "ωB97M-V": 8.9, "PBE0-D3(BJ)": 8.6, "r²SCAN-D4": 9.5}], "agreement": {"margin": 0.5, "all methods": {"on_each_member's_sign": {"agree": 6, "disagree": 0}, "on_each_pair's_order": {"agree": 14, "disagree": 0, "too_close_to_tell": 1}}, "PBE0-D3(BJ) against ωB97M-V": {"on_each_member's_sign": {"agree": 6, "disagree": 0}, "on_each_pair's_order": {"agree": 15, "disagree": 0}, "mean_difference": 1.2, "mean_absolute_difference_as_percent_of_the_mean_size": 8.0, "mean_absolute_difference_in_changes_between_members_as_percent_of_their_mean_size": 22.3}, "r²SCAN-D4 against ωB97M-V": {"on_each_member's_sign": {"agree": 6, "disagree": 0}, "on_each_pair's_order": {"agree": 14, "disagree": 0, "too_close_to_tell": 1}, "mean_difference": 0.75, "mean_absolute_difference_as_percent_of_the_mean_size": 5.5, "mean_absolute_difference_in_changes_between_members_as_percent_of_their_mean_size": 16.9}, "CCSD(T) against ωB97M-V": {"on_each_member's_sign": {"agree": 3, "disagree": 0}, "on_each_pair's_order": {"agree": 3, "disagree": 0}, "mean_difference": 2.7, "mean_absolute_difference_as_percent_of_the_mean_size": 16.6, "mean_absolute_difference_in_changes_between_members_as_percent_of_their_mean_size": 52.4}}}, {"quantity": "log₁₀ K of binding, with no outer waters", "methods_and_checks": ["Single points in def2-TZVPD and SMD water, with any CCSD(T) in a local approximation (DLPNO) and near its basis limit, on B3LYP-D4's structures and vibrations of the lowest forms that a learned potential proposed, at 25 °C. Each species' form was chosen by ωB97M-V, allowing for outer waters, and so needn't be its lowest without them, or in another method. Against 553 binding constants that were measured, or follow from measured constants, ωB97M-V's values with no outer waters were 9.3 powers of ten off on average (185% of their mean size), with a mean error of +9.3. The other methods' average misses were: PBE0-D3(BJ) 10.0, r²SCAN-D4 10.1, LC-ωPBE-D3(BJ) 10.4, CCSD(T) 9.1 (on 188). Between like-charged cases that differ only in the ion or the ligand, the 2741 changes were off by 121% of their measured mean size, and 93% of the 1754 of a power of ten or more had the right sign. Within one oxidation state, the 2708 changes were off by 120% of their measured mean size, and 93% of the 1736 of a power of ten or more had the right sign. The check of ωB97M-V, whose marks were 2 powers of ten, 50% and 85%, was missed."], "members": [{"member": "Al", "note": "[Al(H₂O)₆]³⁺ + C₄H₅NO₄²⁻ ⇌ [Al(C₄H₅NO₄)(H₂O)₃]⁺ + 3 H₂O. Its record lists a doubt.", "ωB97M-V": 30.3, "PBE0-D3(BJ)": 31.1, "r²SCAN-D4": 29.2, "LC-ωPBE-D3(BJ)": 32.4, "CCSD(T)": 32.1}, {"member": "Fe", "note": "[Fe(H₂O)₆]³⁺ + C₄H₅NO₄²⁻ ⇌ [Fe(C₄H₅NO₄)(H₂O)₃]⁺ + 3 H₂O. Its record lists a doubt.", "ωB97M-V": 35.1, "PBE0-D3(BJ)": 36.9, "r²SCAN-D4": 37.2, "LC-ωPBE-D3(BJ)": 37.8}, {"member": "Ga", "note": "[Ga(H₂O)₆]³⁺ + C₄H₅NO₄²⁻ ⇌ [Ga(C₄H₅NO₄)(H₂O)₃]⁺ + 3 H₂O. Its record lists a doubt.", "ωB97M-V": 34.1, "PBE0-D3(BJ)": 35.0, "r²SCAN-D4": 33.8, "LC-ωPBE-D3(BJ)": 36.1, "CCSD(T)": 38.1}, {"member": "Ru", "note": "[Ru(H₂O)₆]³⁺ + C₄H₅NO₄²⁻ ⇌ [Ru(C₄H₅NO₄)(H₂O)₃]⁺ + 3 H₂O. Its record lists a doubt.", "ωB97M-V": 43.0, "PBE0-D3(BJ)": 45.2, "r²SCAN-D4": 45.5, "LC-ωPBE-D3(BJ)": 44.6}, {"member": "In", "note": "[In(H₂O)₆]³⁺ + C₄H₅NO₄²⁻ ⇌ [In(C₄H₅NO₄)(H₂O)₄]⁺ + 2 H₂O. Its record lists a doubt.", "ωB97M-V": 28.6, "PBE0-D3(BJ)": 28.5, "r²SCAN-D4": 29.1, "LC-ωPBE-D3(BJ)": 28.8, "CCSD(T)": 30.9}, {"member": "Ce", "note": "[Ce(H₂O)₈]³⁺ + C₄H₅NO₄²⁻ ⇌ [Ce(C₄H₅NO₄)(H₂O)₆]⁺ + 2 H₂O. Its record lists a doubt.", "ωB97M-V": 17.0, "PBE0-D3(BJ)": 16.8, "r²SCAN-D4": 17.3, "LC-ωPBE-D3(BJ)": 17.3}], "agreement": {"margin": 0.5, "all methods": {"on_each_member's_sign": {"agree": 6, "disagree": 0}, "on_each_pair's_order": {"agree": 14, "disagree": 0, "too_close_to_tell": 1}}, "PBE0-D3(BJ) against ωB97M-V": {"on_each_member's_sign": {"agree": 6, "disagree": 0}, "on_each_pair's_order": {"agree": 15, "disagree": 0}, "mean_difference": 0.9, "mean_absolute_difference_as_percent_of_the_mean_size": 3.2, "mean_absolute_difference_in_changes_between_members_as_percent_of_their_mean_size": 11.6}, "r²SCAN-D4 against ωB97M-V": {"on_each_member's_sign": {"agree": 6, "disagree": 0}, "on_each_pair's_order": {"agree": 14, "disagree": 0, "too_close_to_tell": 1}, "mean_difference": 0.667, "mean_absolute_difference_as_percent_of_the_mean_size": 3.6, "mean_absolute_difference_in_changes_between_members_as_percent_of_their_mean_size": 16.6}, "LC-ωPBE-D3(BJ) against ωB97M-V": {"on_each_member's_sign": {"agree": 6, "disagree": 0}, "on_each_pair's_order": {"agree": 15, "disagree": 0}, "mean_difference": 1.48, "mean_absolute_difference_as_percent_of_the_mean_size": 4.7, "mean_absolute_difference_in_changes_between_members_as_percent_of_their_mean_size": 11.9}, "CCSD(T) against ωB97M-V": {"on_each_member's_sign": {"agree": 3, "disagree": 0}, "on_each_pair's_order": {"agree": 3, "disagree": 0}, "mean_difference": 2.7, "mean_absolute_difference_as_percent_of_the_mean_size": 8.7, "mean_absolute_difference_in_changes_between_members_as_percent_of_their_mean_size": 40.0}}}, {"quantity": "the product's shortest bond from the centre to that ligand, in Å", "methods_and_checks": ["B3LYP-D4 in C-PCM water, with no outer waters. Each species' form was chosen by ωB97M-V, allowing for outer waters, and so needn't be its lowest without them, or in another method."], "members": [{"member": "Al", "note": "In [Al(C₄H₅NO₄)(H₂O)₃]⁺.", "B3LYP-D4": 1.845}, {"member": "Fe", "note": "In [Fe(C₄H₅NO₄)(H₂O)₃]⁺.", "B3LYP-D4": 1.955}, {"member": "Ga", "note": "In [Ga(C₄H₅NO₄)(H₂O)₃]⁺.", "B3LYP-D4": 1.945}, {"member": "Ru", "note": "In [Ru(C₄H₅NO₄)(H₂O)₃]⁺.", "B3LYP-D4": 1.979}, {"member": "In", "note": "In [In(C₄H₅NO₄)(H₂O)₄]⁺.", "B3LYP-D4": 2.186}, {"member": "Ce", "note": "In [Ce(C₄H₅NO₄)(H₂O)₆]⁺.", "B3LYP-D4": 2.435}]}]}